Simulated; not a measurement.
{"formula": "CaF2", "space_group": "Fm-3m", "property": "the electronic and static permittivities, Born charges and optical vibrations at Γ", "method": {"name": "the dielectric response, starting from the crystal as relaxed in r²SCANh", "program": "our DFT code", "run_in": "r²SCANh", "as_run": ["Our DFT code calculated the response to a field and the vibrations at Γ by perturbation theory in r²SCANh, for the relaxed crystal."], "by_quantity": ["birefringence: r²SCANh, of the electrons alone, at long wavelengths; in size", "refractive index: r²SCANh, of the electrons alone, at long wavelengths"], "in_general": "Perturbation theory gives the electronic permittivity and, except in most magnets, the Born charges. Where it can't take the ground state's functional, another stands in. Harmonic vibrations give the ions' part. Against measurements, r²SCAN's electronic permittivity was typically 5% off (HSE06's 2%), at worst 31% high or 66% low, and the top frequency 3%. Across 120 crystals, r²SCAN's static permittivity was typically 4% off below 20, and 21% above. Our DFT code gives the electrons' response and force constants. A repeat uses VASP. Our own scripts take slopes where runs give only forces or Berry phases, impose symmetry and sum rules, find the modes, and apply Gonze and Lee's formulas."}, "notes": ["Our DFT code calculated the response to a field and the vibrations at Γ by perturbation theory in r²SCANh, for the relaxed crystal."], "values": {"electronic_permittivity": 2.14, "static_permittivity": 7.0, "refractive_index": 1.462, "birefringence": 0, "lowest_optical_vibration_at_Γ_in_cm⁻¹": 265, "highest_vibration_at_Γ_without_the_longitudinal_shift_in_cm⁻¹": 330, "highest_vibration_at_Γ_with_the_longitudinal_shift_in_cm⁻¹": 480}, "structure": {"cell": {"a": 5.433}, "sites": [["Ca", "4a", 0, 0, 0], ["F", "8c", 0.25, 0.25, 0.25]], "relaxed_in": "r²SCANh", "starting_structure": "a measured one from the Crystallography Open Database"}, "notes_on_the_results": {"notes": ["Electronic permittivity ε∞, with the ions held: 2.14. Well below the gap and above the vibrations, the mean gives a refractive index of 1.462.", "Born charges in e, as means over directions: Ca +2.33, F −1.17.", "Static permittivity, with the ions free and the cell held: 7.00. The ions' part comes from the vibration at 265 cm⁻¹, whose kinetic energy is 51% F and 49% Ca.", "Optical vibrations at Γ, without the longitudinal shift, in cm⁻¹: 265* (×3), 330 (×3). Those marked * are infrared-active. The lowest one's kinetic energy is 51% F and 49% Ca, and the highest one's 100% F. With the field that a long polar wave brings, the highest frequency in any direction is 480 cm⁻¹, and that vibration's kinetic energy is 51% F and 49% Ca."]}, "run_times": {"this_calculation": ["Our DFT code, r²SCANh DFPT Γ-point phonons with their ground state (3 atoms, 6×6×6 k-mesh): 18 s on 16 vCPUs (Intel Xeon).", "Our DFT code, r²SCANh single point (3 atoms, 4×4×4 k-mesh): 2 s on 16 vCPUs (Intel Xeon).", "Our DFT code, r²SCANh DFPT permittivity and Born charges with their ground state (3 atoms, 4×4×4 k-mesh): 4 s on 16 vCPUs (Intel Xeon).", "Together these used 6.4 vCPU-minutes."]}}